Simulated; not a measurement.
{"formula": "La3PdO6", "space_group": "R-3", "property": "band gap and magnetic moments under pressure", "method": {"name": "r²SCAN, from cells of slightly less and more volume with the shape and atoms relaxed, at 0 K", "program": "dft", "known_error": "In our tests of r²SCAN on nine mostly stiff crystals without moments, the gap's dE/d ln V was on average 1.0 eV from the measured one and its dE/dP 7 meV per GPa, though a soft crystal's error per GPa can be many times that, and those tests say nothing of a magnet's slopes."}, "notes": ["The remaining notes are on the crystal's structure and ground state.", "r²SCAN can choose the wrong magnetic order, or give one to a crystal that really has none."], "caution": "Some of these results are doubtful; see the notes after them.", "structure": {"cell": {"a": 10.323, "c": 10.087}, "sites": [["La", "18f", 0.0501, 0.2682, 0.168], ["Pd", "3a", 0, 0, 0], ["Pd", "3b", 0, 0, 0.5], ["O", "18f", 0.0341, 0.2124, 0.9039], ["O", "18f", 0.0437, 0.1917, 0.3971]], "relaxed_in": "r²SCAN", "starting_structure": "a calculated one from the Alexandria database"}, "values": {"gap_slope_with_pressure_meV_per_GPa": null, "gap_slope_with_log_volume_eV": null, "least_direct_gap_slope_with_log_volume_eV": null, "log_moment_slope_with_log_volume": 0.05, "hydrostatic_bulk_modulus_GPa": 132}, "ground_state": {"method": "r²SCAN", "program": "dft", "energy_above_hull_meV_per_atom": 93, "band_gap_eV": 1.48, "magnetic_order": "antiferromagnetic"}, "notes_on_the_results": {"notes": ["With 2% less and more volume (steps of 0.02 in ln V), and the shape and atoms relaxed, in the same magnetic order, the pressure changes by +2.78 and −2.49 GPa, which is a bulk modulus of 132 GPa. Each 1% of volume changes a by 0.23% and c by 0.53%.", "The r²SCAN gap changes by +8 meV when squeezed and by −61 meV when stretched. Those make no single slope. The squeezed side alone gives a dE/d ln V of −0.42 eV and the stretched side −3.06, and neither counts as a result.", "The least direct gap changes by +15 meV when squeezed and by −64 meV when stretched. Those make no single slope. The squeezed side alone gives a dE/d ln V of −0.73 eV and the stretched side −3.22, and neither counts as a result.", "The integral of the spin density's size, which is 0.11 μB per atom, changes by −0.12% when squeezed and by +0.08% when stretched, so d ln m/d ln V is 0.05.", "The remaining notes are on the crystal's structure and ground state.", "Without a U, the gap in r²SCAN of a compound with moments on an open d shell can be several times too narrow."]}, "run_times": {"this_property": ["r²SCAN relaxation in a fixed cell, 5 runs (40 atoms, 81 k-points, spin-polarised): from 38 s (2 steps) to 1.9 min (6 steps) on 16 vCPUs (AMD EPYC), summing to 5.7 min.", "r²SCAN single point with band energies, 3 runs (40 atoms, 81 k-points, bands at 31 k-points, spin-polarised): 52 to 63 s each on 16 vCPUs (AMD EPYC), summing to 2.9 min.", "Together these used 2.3 vCPU-hours."]}}